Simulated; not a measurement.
{"formula": "CaPbCr2O8", "space_group": "P-3m1", "property": "band gap", "method": {"name": "HSE06, without phonons or spin–orbit coupling, but for the values that name the coupling", "program": "dft", "known_error": "We have no test on chromates, and in our tests on 35 oxides of other early transition metals with wide gaps, HSE06 lay 1.0 eV above the measured edge of absorption on average."}, "notes": ["The chromate ion also absorbs light below this gap, by an excitation within the ion, so the gap is no edge of absorption.", "The change that spin–orbit coupling makes to the gap is from HSE06 made self-consistent with it."], "values": {"band_gap_eV": 3.57, "gap_type": "indirect", "valence_top_at": "H", "conduction_bottom_at": "A", "least_direct_gap_eV": 3.84, "least_direct_gap_at": "A", "band_gap_with_spin_orbit_eV": 3.39, "least_direct_gap_with_spin_orbit_eV": 3.67}, "structure": {"cell": {"a": 5.631, "c": 7.167}, "sites": [["Ca", "1a", 0, 0, 0], ["Pb", "1b", 0, 0, 0.5], ["Cr", "2d", "1/3", "2/3", 0.2973], ["O", "2d", "1/3", "2/3", 0.521], ["O", "6i", 0.1725, 0.8275, 0.2242]], "relaxed_in": "r²SCAN", "starting_structure": "a calculated one from the Alexandria database"}, "ground_state": {"method": "r²SCAN", "program": "dft", "energy_above_hull_meV_per_atom": 55, "band_gap_eV": 2.59, "band_gap_with_spin_orbit_eV": 2.44, "magnetic_order": "none"}, "run_times": {"this_property": ["HSE06 single point with band energies (12 atoms, 4×4×4 k-mesh, bands at 3 k-points): 25 s on 16 vCPUs (Intel Xeon).", "HSE06 single point (12 atoms, 18 k-points): 5 s on 16 vCPUs (Intel Xeon).", "HSE06+SOC single point (12 atoms, 18 k-points): 52 s on 16 vCPUs (Intel Xeon).", "Together these used 22 vCPU-minutes."]}}